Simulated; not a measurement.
{"formula": "La12Co6Bi", "space_group": "Im-3", "property": "plasma frequency and Fermi velocity", "method": {"name": "r²SCAN", "program": "The DFT code and BoltzTraP2 26.3.1", "known_error": "In our tests on 28 metals, its plasma frequencies missed the measured ones by 13% in the median and were mostly too high, most of all in the magnets Fe and FeSn, at 1.7 and 2.6 times the measured."}, "notes": ["BoltzTraP2 interpolated the bands from 1245 irreducible k-points. The sums over the Fermi surface are at 300 K, without spin–orbit coupling. The plasma frequency is Drude's, unscreened. All electrons are taken to have one mean free path λ, which isn't calculated. Correlations that make electrons heavier are left out.", "These are the figures of the magnetic order that is given, and can change much with that order.", "The remaining notes are on the crystal's structure and ground state.", "r²SCAN puts the magnetic metals Cr, Fe and Co too low in energy beside many of their compounds, so one that has been made can seem unstable, most of all where that element is among its competing phases.", "r²SCAN can give a metal moments that are too large, or that the real one lacks, and can choose the wrong order."], "caution": "The crystal's structure or ground state is in some doubt; see the notes after the results.", "values": {"plasma_frequency_eV": 1.93, "rms_fermi_velocity_1e5_m_per_s": 2.64, "resistivity_times_mean_free_path_1e-16_ohm_m2": 37.3, "spin_polarisation_of_current_percent": 10}, "structure": {"cell": {"a": 10.235}, "sites": [["La", "24g", 0, 0.1936, 0.3132], ["Co", "12e", 0.1111, 0, 0.5], ["Bi", "2a", 0, 0, 0]], "relaxed_in": "r²SCAN", "starting_structure": "a calculated one from the Alexandria database"}, "ground_state": {"method": "r²SCAN", "program": "dft", "energy_above_hull_meV_per_atom": 64, "magnetic_order": "ferrimagnetic"}, "notes_on_the_results": {"notes": ["The mean plasma frequency is 1.43 eV for the majority spin and 1.29 eV for the minority spin, which add in squares. In these sums the two spins have 0.29 and 0.29 states per eV and atom, with root-mean-square velocities of 2.75 and 2.51 × 10⁵ m/s. With one relaxation time, the current's spin polarisation is 10%, in favour of the majority spin.", "The remaining notes are on the crystal's structure and ground state.", "A non-collinear magnetic order, of which none was calculated, is likely to be lower."]}, "run_times": {"this_property": ["r²SCAN single point with band energies, 13 runs (19 atoms, 6×6×6 k-mesh, spin-polarised): from 68 s (bands at 46 k-points) to 3.8 min (bands at 320 k-points) on 16 vCPUs, summing to 37 min.", "BoltzTraP2, band interpolation and Boltzmann transport, 5 runs (19 atoms, 23 bands): from 4 s (46 irreducible k-points) to 16 s (1,245 irreducible k-points) on 4 vCPUs (AMD EPYC), summing to 37 s.", "Together these used 9.9 vCPU-hours."]}}